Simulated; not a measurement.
{"formula": "Rb3Tm2BiS6", "space_group": "C2/m", "property": "effective masses", "method": {"name": "r²SCAN+rVV10 without spin–orbit coupling or phonons, as the bare bands' conductivity masses, averaged over each edge's carriers at 300 K", "program": "Our DFT code and BoltzTraP2 26.3.1", "known_error": "Without spin–orbit coupling, masses in compounds of Tl, Pb, Bi, Po or At can be far off, and in our tests on two lead chalcogenides were about four times the measured ones or more."}, "notes": ["A carrier's mass is the harmonic mean over directions.", "The distance to the next band is the least at one k-point, among the states within 0.1 eV of the edge.", "Spin–orbit coupling on its heavy atoms can change the masses markedly.", "Real 4f levels, which are left out, can lie within the gap, and then take the place of a band edge.", "Coordinates of k are in the reciprocal axes of the conventional cell.", "The remaining notes are on the crystal's structure and ground state.", "Tm is calculated as trivalent, with its 4f electrons held in the core, so their moment and levels are left out. Its PAW file is pslibrary's, regenerated with an added f projector that was set by agreement with VASP.", "Tm's empty 4f level may really lie below the conduction band, and narrow the gap.", "Without spin–orbit coupling, the gap in r²SCAN+rVV10 of a compound of Pb, Bi or Po can be far wider than the real one, as it is in PbTe and Bi₂Te₃."], "structure": {"cell": {"a": 6.995, "b": 12.112, "c": 7.943, "beta": 107.07}, "sites": [["Rb", "2a", 0, 0, 0], ["Rb", "4g", 0, 0.337, 0], ["Tm", "4h", 0, 0.167, 0.5], ["Bi", "2d", 0, 0.5, 0.5], ["S", "4i", 0.2192, 0, 0.6934], ["S", "8j", 0.2376, 0.3274, 0.6948]], "relaxed_in": "r²SCAN+rVV10", "starting_structure": "a calculated one from the Alexandria database"}, "values": {"electron_mass_mₑ": 0.65, "electron_masses_by_direction_mₑ": {"at 17° from the normal to the ab plane": 0.57, "along b": 0.65, "at 17° from a": 0.77}, "electron_density_of_states_mass_mₑ": 1.2, "effective_density_of_conduction_states_at_300_K_per_cm3": 3.4e+19, "conduction_bottom_at": "zone-boundary point k = (0, 1, 0)", "distance_to_the_next_conduction_band_eV": 0.39, "hole_mass_mₑ": 1.5, "hole_masses_by_direction_mₑ": {"along a": 0.95, "along b": 1.1, "normal to the ab plane": 13}, "hole_density_of_states_mass_mₑ": 5.8, "effective_density_of_valence_states_at_300_K_per_cm3": 3.5e+20, "valence_top_at": "near k = (0.22, 0, −0.11)", "distance_to_the_next_valence_band_eV": 0.3}, "ground_state": {"method": "r²SCAN+rVV10", "program": "our DFT code", "energy_above_hull_meV_per_atom": 0, "magnetic_order_without_4f_moments": "none"}, "run_times": {"this_property": ["Our DFT code, r²SCAN+rVV10 single point with band energies, 6 runs (12 atoms, 30 k-points): from 7 s (bands at 49 k-points) to 70 s (bands at 320 k-points) on 16 vCPUs, summing to 2.7 min.", "Our DFT code, r²SCAN+rVV10 single point with band energies (12 atoms, 30 k-points, bands at 1 k-point): 22 s on 4 vCPUs (Intel Xeon).", "BoltzTraP2, band interpolation and Boltzmann transport (12 atoms, 7 bands, 609 irreducible k-points): 32 s on 4 vCPUs (AMD EPYC).", "Together these used 47 vCPU-minutes."]}}